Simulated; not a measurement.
{"formula": "In2TeO6", "space_group": "P321", "property": "point defect", "of": {"defect": "interstitial Te"}, "method": {"name": "HSE06 supercell at one k-point, with the atoms held where r²SCAN left them after a search in PBEsol, and corrected for its size", "program": "VASP 6.6.1, with our DFT code for the band gap and the permittivities, and pydefect 0.10.1 for the correction"}, "notes": ["Charges from +6 to +2 were calculated, in a supercell of 81 atoms whose images lie 10.2 Å apart. There, at one mean-value k-point, away from Γ, VASP relaxed 19 defect structures with PBEsol, and then, with r²SCAN, the best at each charge that the defect held. A relaxation stops, often at its first step in the second functional, once it is predicted to gain under 4 meV more in the first or 8 meV in the second, and that gain is counted. One that runs out of steps may have up to 50 meV left. The size correction (after Kumagai and Oba) uses a static permittivity of 11.3 to 11.7 by axis.", "The remaining notes are on the crystal's structure and ground state.", "The gap of an oxide of Zn, Cd, In or tetravalent Sn in r²SCAN is often half the real one."], "caution": "Some of these results are doubtful; see the notes after them.", "values": {"host_band_gap_eV": 3.09, "stable_charges": null, "transition_levels": [{"charges": "+6/+4", "above_valence_band_eV": 0.66, "below_conduction_band_eV": 2.43}, {"charges": "+4/+2", "above_valence_band_eV": null, "below_conduction_band_eV": null}, {"charges": "+2/+1", "above_valence_band_eV": null, "below_conduction_band_eV": null}, {"charges": "+1/0", "above_valence_band_eV": null, "below_conduction_band_eV": null}]}, "structure": {"cell": {"a": 8.923, "c": 4.845}, "sites": [["In", "3e", 0.3698, 0, 0], ["In", "3f", 0.7065, 0, 0.5], ["Te", "1a", 0, 0, 0], ["Te", "2d", "1/3", "2/3", 0.4913], ["O", "6g", 0.0864, 0.2059, 0.2194], ["O", "6g", 0.1285, 0.5887, 0.2677], ["O", "6g", 0.2206, 0.46, 0.7148]], "relaxed_in": "r²SCAN", "starting_structure": "a calculated one from the Materials Project"}, "ground_state": {"method": "r²SCAN", "program": "our DFT code", "energy_above_hull_meV_per_atom": 0, "magnetic_order": "none"}, "notes_on_the_results": {"notes": ["VASP then ran HSE06 on five of the defect's structures and on the perfect cell, with the atoms held. Those are the states that were stable in r²SCAN or might become so, and the hybrid hasn't tested any other charge. The valence-band top is the perfect cell's highest level, moved by r²SCAN's step from its k-point to the true top, and the gap of 3.1 eV is HSE06's by our DFT code. These values leave out spin–orbit coupling, which hardly changes the ground state's gap.", "As the Fermi level rises through the gap, the defect's charge seems to go from +6 to +4, then +2, then +1, then 0. (+6/+4) lies 0.66 eV above the valence-band top and 2.43 eV below the conduction-band bottom. It takes more than one electron at once (negative U), and there the charge +5 lies 0.34 eV higher. (+4/+2) isn't settled: at a charge of +3, no state was found that holds its electron, but with a calculated band mass of 0.24 free-electron masses that would be bound too tightly for a hydrogen-like model. Whatever that state's energy, the charges +4 and +2 cross 2.80 eV above the valence-band top and 0.29 eV below the conduction-band bottom. The charge of +2 may not be stable at all, since the state at a charge of +3 may lie lower. (+2/+1) is shallow: no supercell had that charge, and a hydrogen-like model with a calculated band mass of 0.24 free-electron masses binds it by roughly 0.1 eV. (+1/0) is shallow: no supercell had that charge, and a hydrogen-like model with a calculated band mass of 0.24 free-electron masses binds it by roughly 0.025 eV. No negative state was found to be stable in the gap.", "Counting from the valence-band top, the study from r²SCAN's energies, in the same gap, has (+6/+4) at 0.71 eV; (+4/+3) not settled; (+3/+2) not settled; (+2/+1) shallow, about 0.1 eV from the conduction-band bottom by a hydrogen-like model; (+1/0) shallow, about 0.025 eV from the conduction-band bottom by a hydrogen-like model. Not all of that study's levels are settled.", "At a charge of +4, it has 3 O at 1.92 to 2.00 Å, and one In atom has moved 2.5 Å away from it. At a charge of +2, it has 6 O at 1.93 to 2.27 Å. At a charge of +6, it has 6 O at 1.86 to 2.06 Å, and one In atom has moved 2.7 Å away from it.", "In HSE06 some of the charge is in a band at a charge of +3, so that state is left out.", "No run was made at a charge of +1 and 0, so a deeper state there isn't ruled out. No run was made at a negative charge, since the search stops where PBEsol shows no level of the defect's own for more electrons, so such a state isn't ruled out. At a charge of +6 the correction for the cell's size is 6.8 eV. It takes the charge as a point, and hasn't been tested here at so high a charge, so what rests on that state is less sure than usual. No search was made for a distortion that traps its electron on the host's atoms, and one so light is taken to stay free.", "These further numbers aren't settled. A state at a charge of +3 isn't counted, since some of the charge is in a band. If it is counted, then by HSE06's own states, at +6, +5, +4, +3 and +2, the metastable (+4/+3) lies 0.06 eV below the conduction-band bottom. The energy of so spread an electron depends on the cell. At its one k-point, the perfect crystal's lowest empty level lies 0.78 eV above the conduction-band bottom, and the electron gains up to 0.13 eV by exchange with itself.", "Only its likeliest places were calculated, so a lower one may have been missed. At a charge of +4 and +6 it has pushed one In so far that it may have taken that atom's site, and left that atom as the interstitial. The two may then cost less apart. Only the nearest neighbours are listed, so longer bonds may be left out.", "In the study in r²SCAN, the last hole at a charge of +6 is bound hardly more deeply, if at all, than one that traps itself in the perfect crystal, which gains 0.70 eV with its self-interaction avoided. So it may belong or pass to the host, and that charge may not be stable. HSE06 often makes so wide a gap too narrow, by a few tenths of an eV or, in the widest, by over 2 eV, so levels may lie further from one edge or both than is given, and one just inside the true gap may be missed.", "The remaining notes are on the crystal's structure and ground state.", "An estimate puts this formula's other structure higher. It rests on a stored DFT result in our DFT code's r²SCAN+rVV10, shifted by a fit to the scale of our DFT code's r²SCAN. Only the shift depends on a structure that a learned potential relaxed."], "on_the_method": {"known_error": "This sort of defect wasn't checked systematically, but donors' levels deeper than 0.1 eV were 0.3 eV from measured ones on average, and anion vacancies' 0.5 eV."}}, "run_times": {"this_property": ["Our DFT code, r²SCAN single point (27 atoms, 36 k-points): 20 s on 4 vCPUs (Intel Xeon 6975P-C).", "Our DFT code, HSE06 single point with band energies (27 atoms, 36 k-points, bands at 1 k-point): 66 s on 16 vCPUs (AMD EPYC).", "Our DFT code, r²SCAN single point with band energies (27 atoms, 72 k-points, bands at 4 k-points): 27 s on 4 vCPUs (Intel Xeon 6975P-C).", "Our DFT code, r²SCAN DFPT Γ-point phonons, permittivity and Born charges with their ground state (27 atoms, 45 k-points, further k-points of its own for the field's response): 2.2 min on 16 vCPUs (AMD EPYC).", "pydefect, finite-size charge corrections, 31 runs: 1 to 3 s each on 4 vCPUs, summing to 67 s.", "Its runs, timed or not, include those on the perfect crystal, and the semilocal search for the defect's structures."]}}